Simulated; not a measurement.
{"formula": "PdAsS", "space_group": "P2_13", "property": "vacancy", "of": {"defect": "As vacancy", "charge": 0}, "method": {"name": "r²SCAN supercell, relaxed in a fixed cell", "program": "dft", "known_error": "In 25 pure metals the vacancy's energy was 0.3 eV from the measured one on average and up to 1.1 eV off; no alloy or metallic compound was checked, and of magnetic compounds only two oxides, whose O vacancies were 0.3 and 0.9 eV too high."}, "notes": ["It is in a supercell of 48 atoms that repeats every 10.4 Å.", "In the compound the chemical potential of As is at most its element's, and wherever it is lower, the vacancy costs less by as much."], "values": {"formation_energy_with_its_atom_put_in_its_element_eV": 1.59, "the_same_with_no_atom_moved_eV": 1.88, "element_as": "black As (space group Cmce, not its usual form)", "change_of_net_moment_muB": 0.0}, "structure": {"cell": {"a": 5.992}, "sites": [["Pd", "4a", 0.2491, 0.2491, 0.2491], ["As", "4a", 0.6381, 0.6381, 0.6381], ["S", "4a", 0.8563, 0.8563, 0.8563]], "relaxed_in": "r²SCAN", "starting_structure": "a measured one from the Crystallography Open Database"}, "ground_state": {"method": "r²SCAN", "program": "dft", "energy_above_hull_meV_per_atom": 0, "magnetic_order": "none"}, "notes_on_the_results": {"notes": ["Relaxing moves the nearest atoms: 1 S by 0.11 Å inwards; 3 Pd by 0.07 Å outwards on average.", "A learned potential (PET-OMat) gave DFT its first guess, and found no other low minimum by pushing the atoms around this vacancy."]}, "run_times": {"this_property": ["The learned potential PET-OMat, relaxations of a supercell with a vacancy (47 atoms, 1 defect position): 23 s on 16 vCPUs (AMD EPYC).", "r²SCAN relaxation in a fixed cell, 2 runs (3×3×3 k-mesh): 3.5 min (48 atoms, 4 steps) and 5.7 min (47 atoms, 5 steps) on 16 vCPUs.", "r²SCAN single point, 4 runs (47 atoms): from 56 s (3×3×3 k-mesh) to 4.9 min (6×6×6 k-mesh) on 16 vCPUs (AMD EPYC), summing to 11 min.", "r²SCAN single point, 2 runs (12 atoms): 11 s (108 k-points) and 44 s (864 k-points) on 4 vCPUs (Intel Xeon).", "Together these used 5.7 vCPU-hours.", "Its runs, timed or not, include those on the perfect crystal, but not any shared ones behind its element's energy."]}}